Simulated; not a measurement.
{"material": "amorphous C₅₅H₃₉Si₆ at 1.590 g/cm³", "family": "covalent amorphous films", "design": {"base": "C", "second": "H", "second_percent": 39, "third": "Si", "third_percent": 6, "fourth": null, "fourth_percent": 0, "packing": 65}, "nominal_atomic_percent": {"C": 55.0, "H": 39.0, "Si": 6.0}, "method": "Learned potentials (NEPs) cooled 6 melts of about 138 atoms (starting temperature 3800 to 4000 K) at 8.8 to 140 K/ps, at the design's density. Of several coolings of each, the amorphous one of lowest energy was annealed by the learned potential PET-MAD. The amorphous ones were 6 from NEP89. r²SCAN+rVV10 then relaxed each glass's atoms at 0 K. Springs hindered gas molecules from forming while it was hot, and where there is Si they also hinder any O from bonding to C or H. The density is an input. So fast a quench leaves far more dangling bonds than a real film has, and the composition may really crystallise or unmix. VASP then calculated the cells in r²SCAN+rVV10 at one k-point, without spin. A cell counts as relaxed if no force is over 0.15 eV/Å. A learned potential proposes how the ions follow a strain or a field, and directions in which it slides are pinned. That can leave one cell's modulus a fifth too high. The moduli are Voigt's averages, an upper bound. Neighbours are counted within 0.4 Å of the sum of their covalent radii but not across four-membered rings, and their means are over the atoms other than hydrogen. The mean bond length averages each kind of bond's median, and leaves out bonds to hydrogen. The formation energy is from the elements' crystals and molecules, whose runs had their own cutoff and k-meshes, with no correction. The electrons' responses are plain r²SCAN's. The spectrum is of independent electrons on a finer mesh, with the empty bands raised by HSE06's shift. The index is at 633 nm, from ε∞ in a finite field, with that spectrum's dispersion. A defect's absorption can pull a cell's index below √ε∞.", "check_against_measurements": {"summary": "Against measurements on deposited films, at their measured densities, this method's mean error, and its root-mean-square error in a change, were: Young's modulus 15% high and 31% (9 cases, and 4 with no value); index 31% high and 76% (10 cases, and 7 with no value); dielectric constant κ 4% low and 23% (13 cases, and 1 with no value). Over amorphous materials of all sorts, they were 1% high and 2% for 50 bond lengths, and 1% high and 13% for 53 coordination numbers. The index did no better than predicting no change. No formation energy or thermal conductivity was compared.", "properties": {"Young's modulus": {"bar": "missed, with an error in a change of 31%, against a bar of 22% and 143% for predicting no change", "least_change_taken_as_resolved": "37%"}, "dielectric constant κ": {"bar": "missed, with an error in a change of 23%, against a bar of 15% and 40% for predicting no change", "least_change_taken_as_resolved": "27%"}, "mean bond length": {"bar": "missed, with an error in a change of 2.7% among films, against a bar of 2% and 22% for predicting no change", "least_change_taken_as_resolved": "4%"}, "mean coordination number": {"bar": "missed, with an error in a change of 13% (15% among films), against a bar of 10% and 69% for predicting no change", "least_change_taken_as_resolved": "17%"}}, "failed": {"refractive index": "an error in a change of 76%, against a bar of 3.5% and 18% for predicting no change"}}, "caution": "Some of these results are doubtful; see the notes after them.", "density_g_per_cm3": {"mean": 1.59, "standard_error": 0.0, "cells": 6}, "youngs_modulus_gpa": {"mean": 60.971, "standard_error": 4.26, "cells": 5}, "mean_coordination": {"mean": 3.318, "standard_error": 0.026, "cells": 6}, "mean_bond_length_angstrom": {"mean": 1.556, "standard_error": 0.006, "cells": 6}, "formation_energy_ev_per_atom": {"mean": 0.146, "standard_error": 0.01, "cells": 6}, "pressure_gpa": {"mean": 1.289, "standard_error": 0.415, "cells": 6}, "reuss_lower_bound_on_youngs_modulus_gpa": 36.227, "neighbours": {"C": {"C": {"number": 2.298, "median_distance_angstrom": 1.432}, "H": {"number": 0.694, "median_distance_angstrom": 1.092}, "Si": {"number": 0.271, "median_distance_angstrom": 1.889}}, "H": {"C": {"number": 0.978, "median_distance_angstrom": 1.092}, "Si": {"number": 0.022, "median_distance_angstrom": 1.484}}, "Si": {"C": {"number": 2.48, "median_distance_angstrom": 1.889}, "H": {"number": 0.14, "median_distance_angstrom": 1.484}, "Si": {"number": 1.2, "median_distance_angstrom": 2.352}}}, "notes_on_the_results": {"remarks": ["Cell 1 gave no response to a field. Its gap in r²SCAN is under 0.25 eV, which is too narrow for a finite field.", "Cell 2 gave no response to a field. Its gap in r²SCAN is under 0.25 eV, which is too narrow for a finite field.", "Cell 3 gave no response to a field. Its gap in r²SCAN is under 0.25 eV, which is too narrow for a finite field.", "Cell 4 gave no elastic constants. They came out unstable, which this method's noise can cause.", "Cell 4 gave no response to a field. Its ε∞ was very uneven or far too large, as a level in the gap can make it, and is left out.", "The cells together hold free molecules, which a real film might lose: 1 CH4.", "HSE06's highest filled and lowest empty levels at Γ, which may be a defect's, lie 0.23, 0.31, 0.09, 0.56 eV apart in the cells. It puts the six levels on each side of the gap 0.50 eV further apart, on average, than r²SCAN does."]}, "run_times": ["melt and quenches on learned NEPs in LAMMPS, and an anneal on PET-MAD-S 1.6, 6 runs (138 to 140 atoms): 6,560 to 7,832 s each on 4 vCPUs (AMD EPYC).", "r²SCAN+rVV10 relaxation in VASP, 6 runs (138 to 140 atoms): 470 to 3,199 s each on 16 vCPUs (AMD EPYC, Intel Xeon).", "r²SCAN response to a field in VASP, with no result, 3 runs: 83 to 111 s each on 16 vCPUs (AMD EPYC).", "r²SCAN+rVV10 elastic constants in VASP, 5 runs (138 to 140 atoms): 638 to 1,659 s each on 16 vCPUs (AMD EPYC, Intel Xeon).", "HSE06 levels in VASP, 4 runs (138 to 139 atoms): 86 to 1,903 s each on 16 vCPUs (AMD EPYC, Intel Xeon).", "r²SCAN optical spectrum in VASP, 4 runs (138 to 139 atoms): 338 to 611 s each on 16 vCPUs (AMD EPYC, Intel Xeon).", "r²SCAN response to a field in VASP (138 atoms): 2,496 s on 16 vCPUs (AMD EPYC).", "a step, with no result: 9,269 s on 16 vCPUs (AMD EPYC).", "r²SCAN+rVV10 force constants in VASP (138 atoms): 681 s on 16 vCPUs (AMD EPYC).", "r²SCAN+rVV10 elastic constants in VASP, with no result: 698 s on 16 vCPUs (AMD EPYC)."]}